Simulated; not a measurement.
{"formula": "La9Ru4In5", "space_group": "I4/mmm", "property": "surface energy and work function", "of": {"face": "(1 1 0)", "termination": "In, with 2 Ru at 0.70 Å beneath it as cut"}, "method": {"name": "r²SCAN on a slab", "program": "dft", "known_error": "In our r²SCAN tests, work functions were 0.2 eV too low on average and up to 0.7 (37 faces of 16 crystals), and five elements' mean surface energies within 21% of measurement; compounds' are untested."}, "notes": ["The surface stress is rough: in our test on one face of a metal, it went from 0.8 to 1.9 N/m with the mesh and the thickness.", "The cut breaks 12.4 La–In (3.48 Å), 12.4 La–Ru (3.36 Å), 6.2 La–La (3.51 Å) and 3.1 Ru–Ru (3.30 Å) bonds per nm², for the two new faces together.", "The slab is bare and stoichiometric. A learned potential (PET-OMat) chose its cut and starting positions, from which r²SCAN relaxed it. A reconstruction may have been missed, and no other thickness was tried."], "values": {"surface_energy_J_per_m2": 0.95, "work_function_eV": 3.57, "tensile_surface_stress_averaged_over_directions_N_per_m": 0.6, "outer_atoms_move_out_from_slab_middle_A": {"In": 0.19}}, "structure": {"cell": {"a": 10.884, "c": 8.368}, "sites": [["La", "2a", 0, 0, 0], ["La", "16n", 0, 0.2788, 0.3011], ["Ru", "8i", 0.3484, 0, 0], ["In", "2b", 0, 0, 0.5], ["In", "8h", 0.2196, 0.2196, 0]], "relaxed_in": "r²SCAN", "starting_structure": "a calculated one from the Open Quantum Materials Database", "slab": {"atoms": 36, "thickness_A": 15.4, "surface_cell": {"a": 8.37, "b": 8.76, "gamma": 61.5}}}, "ground_state": {"method": "r²SCAN", "program": "dft", "energy_above_hull_meV_per_atom": 0, "magnetic_order": "none"}, "notes_on_the_results": {"notes": ["Another cut of this face gives 1.02 J/m², as the mean of its two sides."]}, "run_times": {"this_property": ["The learned potential PET-OMat, first guess at the structure, which DFT may not use (18 atoms): 11 s on 4 vCPUs (AMD EPYC).", "The learned potential PET-OMat, screening and relaxations of candidate slabs, 3 runs (at most 112 atoms): from 80 s (1 face) to 5.7 min (12 faces) on 16 vCPUs (AMD EPYC), summing to 8.9 min.", "r²SCAN relaxation in a fixed cell, 5 runs (cell with vacuum): from 64 s (54 atoms, 16 k-points, 5 steps) to 2.8 min (36 atoms, 25 k-points, 8 steps) on 16 vCPUs (AMD EPYC), summing to 9.2 min.", "r²SCAN single point, 8 runs: from 44 s (54 atoms, 25 k-points, cell with vacuum) to 2.1 min (18 atoms, 400 k-points) on 16 vCPUs (AMD EPYC), summing to 10 min.", "Together these used 7.6 vCPU-hours.", "These runs were for 5 cuts of its faces together."]}}